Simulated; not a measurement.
{"formula": "Ti6TaIn3", "space_group": "P2_1/m", "property": "relaxed structure and formation energy", "method": {"name": "r²SCAN", "program": "dft", "known_error": "On alloys and other crystals with few anions or none in our tests, it missed measured formation enthalpies by 0.05 eV per atom and volumes by 1.5% on average. Its competing phases and elements may have used any of our builds. Put on one zero, their energies agreed within 0.13 meV per atom in nine of ten, but about one magnetic run in fifty ended in another state."}, "notes": ["The values with spin–orbit coupling rest on a further run, with no atom moved and the spins started along c. All the others leave it out.", "The hull is built from a list of measured and predicted phases of these elements, in the same method. Most of those were relaxed by a learned potential and then loosely by DFT, which in a few left the potential's cell as it was.", "In our tests the cohesive energies of 22 transition metals missed by 0.4 eV per atom on average, and a compound carries its elements' errors in proportion.", "The states at the Fermi level are averaged over about 0.1 eV.", "A label such as Ti1 counts that element's sites, in the structure's order.", "The formation energy is relative to ω-Ti (lower in r²SCAN than its usual form), bcc Ta and tetragonal In.", "Our list of phases has no other structure of this formula, so none was compared.", "r²SCAN can give a metal moments that are too large, or that the real one lacks, and can choose the wrong order."], "values": {"formation_energy_eV_per_atom": -0.185, "energy_above_hull_meV_per_atom": 23, "cohesive_energy_eV_per_atom": 4.51, "band_gap_eV": 0.0, "states_at_fermi_level_per_eV_per_atom": 0.59, "unenhanced_sommerfeld_coefficient_mJ_per_K2_per_mol_of_atoms": 1.39, "density_g_per_cm3": 7.3, "volume_Å3_per_atom": 18.49, "magnetic_order": "ferrimagnetic", "kind_of_order_is_decided_in_this_method": true, "net_moment_μB_per_formula_unit": 2.23, "formation_energy_with_spin_orbit_eV_per_atom": -0.188, "band_gap_with_spin_orbit_eV": 0.0, "states_at_fermi_level_with_spin_orbit_per_eV_per_atom": 0.6, "dimensions_of_bonding": 3, "is_polar": false, "nearest_neighbours_Å": {"Ti–Ta": 2.75, "Ti–Ti": 2.79, "Ti–In": 2.82}, "neighbours": {"Ti1": "1 Ta at 2.75 Å, 4 In (1 at 2.82, 1 at 2.84 and 2 at 2.85 Å) and 7 Ti at 2.87 to 3.32 Å", "Ti2": "8 Ti at 2.79 to 2.99 Å, 4 In (1 at 3.20, 2 at 3.22 and 1 at 3.29 Å) and 2 Ta at 3.37 Å", "Ti3": "6 Ti at 2.79 to 3.41 Å, 3 Ta (2 at 2.79 and 1 at 2.85 Å) and 4 In (1 at 2.88 and 3 at 2.98 Å)", "Ti4": "7 In (1 at 2.93, 4 at 2.95 and 2 at 2.96 Å) and 7 Ti at 2.96 to 3.51 Å", "Ti5": "1 Ta at 2.78 Å, 5 Ti (2 at 2.84, 1 at 3.20 and 2 at 3.25 Å) and 5 In at 2.86 to 2.95 Å", "Ti6": "3 Ta (2 at 2.79 and 1 at 2.84 Å), 7 Ti at 2.83 to 3.46 Å and 4 In (2 at 2.92, 1 at 2.96 and 1 at 3.01 Å)", "Ta": "10 Ti (8 at 2.75 to 2.85 and 2 at 3.37 Å), 2 In at 3.21 and 3.31 Å and 2 Ta at 3.36 Å", "In1": "8 Ti at 2.84 to 2.95 Å, 1 Ta at 3.21 Å and 2 In at 3.22 Å", "In2": "9 Ti at 2.91 to 3.29 Å, 4 In (2 at 3.22 and 2 at 3.42 Å) and 1 Ta at 3.31 Å", "In3": "11 Ti at 2.82 to 3.22 Å"}, "lowest_mixture_of_other_formulas": [{"formula": "Ti2In", "space_group": "I4/mmm", "share_of_atoms": 0.6, "formation_energy_eV_per_atom": -0.227, "structure_is_from": "OQMD"}, {"formula": "Ti2TaIn", "space_group": "P4/mmm", "share_of_atoms": 0.4, "formation_energy_eV_per_atom": -0.18, "structure_is_from": "OQMD"}], "energy_above_that_mixture_meV_per_atom": 23}, "structure": {"cell": {"a": 8.131, "b": 4.718, "c": 10.053, "beta": 106.55}, "sites": [["Ti", "2e", 0.0526, 0.25, 0.3864], ["Ti", "2e", 0.1525, 0.25, 0.6964], ["Ti", "2e", 0.232, 0.25, 0.9851], ["Ti", "2e", 0.455, 0.25, 0.5878], ["Ti", "2e", 0.662, 0.25, 0.1974], ["Ti", "2e", 0.8693, 0.25, 0.8067], ["Ta", "2e", 0.9502, 0.25, 0.1009], ["In", "2e", 0.3442, 0.25, 0.284], ["In", "2e", 0.5514, 0.25, 0.8951], ["In", "2e", 0.7683, 0.25, 0.4943]], "relaxed_in": "r²SCAN", "before_relaxation": {"source": "a calculated one from the Alexandria database", "space_group": "P2_1/m", "cell": {"a": 8.165, "b": 4.709, "c": 10.024, "beta": 105.77}, "sites": [["Ti", "2e", 0.0433, 0.25, 0.3888], ["Ti", "2e", 0.155, 0.25, 0.6994], ["Ti", "2e", 0.2306, 0.25, 0.9855], ["Ti", "2e", 0.4484, 0.25, 0.5949], ["Ti", "2e", 0.6616, 0.25, 0.2036], ["Ti", "2e", 0.8722, 0.25, 0.8099], ["Ta", "2e", 0.9497, 0.25, 0.102], ["In", "2e", 0.3414, 0.25, 0.2885], ["In", "2e", 0.5517, 0.25, 0.8986], ["In", "2e", 0.7644, 0.25, 0.5008]]}}, "notes_on_the_results": {"notes": ["DFT reaches this structure both by itself and after a learned potential has taken the relaxation's first steps. No distortion of lower symmetry was looked for, except any that an order of spins or orbitals brings, so the crystal may be unstable against one."]}, "run_times": {"relaxation_and_ground_state": ["The learned potential PET-MAD, first guess at the structure, which DFT may not use (20 atoms): 14 s on 4 vCPUs (AMD EPYC).", "r²SCAN single point (20 atoms, 32 k-points, spin-polarised): 76 s on 4 vCPUs (Intel Xeon).", "r²SCAN single point, 99 runs: from 17 s (20 atoms, 120 k-points, light settings) to 4.7 min (40 atoms, 70 k-points, spin-polarised, light settings) on 16 vCPUs, summing to 2.7 h.", "r²SCAN relaxation, 6 runs (spin-polarised): from 48 s (20 atoms, 48 k-points, 5 steps) to 3.9 min (40 atoms, 120 k-points, 6 steps) on 16 vCPUs, summing to 13 min.", "r²SCAN single point (20 atoms, 30 k-points, spin-polarised): 2.6 min on 4 vCPUs (Intel Xeon).", "r²SCAN single point, 5 runs (spin-polarised, light settings): from 2.3 min (20 atoms, 120 k-points) to 4.7 min (40 atoms, 60 k-points) on 16 vCPUs (Intel Xeon), summing to 19 min.", "r²SCAN single point with band energies (20 atoms, 240 k-points, bands at 191 k-points, spin-polarised): 2.6 min on 16 vCPUs (Intel Xeon).", "r²SCAN single point with density of states (20 atoms, 48 k-points, 384-point k-mesh for the density of states, spin-polarised): 61 s on 16 vCPUs (Intel Xeon).", "r²SCAN+SOC single point with density of states (20 atoms, 48 k-points, 384-point k-mesh for the density of states): 2.6 min on 16 vCPUs (Intel Xeon).", "Together these used 53 vCPU-hours."]}}